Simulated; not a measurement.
{"formula": "Pd5Bi6", "space_group": "Immm", "property": "electric field gradients and quadrupole couplings", "method": {"name": "r²SCAN", "program": "dft", "known_error": "In our tests on 74 crystals, 83 quadrupole couplings of various elements lay typically 10% from the measured ones, and within 25% four times in five, though small ones can be far off."}, "notes": ["The gradients are for atoms at rest. Vzz is the tensor's principal value of largest size. A coupling is the size of eQVzz/h, for the isotope's tabulated quadrupole moment Q (Stone, IAEA, INDC(NDS)-0833, 2021, and for Bi arXiv:2503.19488). A site's number counts its element's sites in the structure's order. The gradients are calculated with harder PAW data than usual, which can change the gradients at elements other than Bi by about a tenth.", "Spin–orbit coupling is left out, which can move the gradients at and beside Bi. In our tests it moved some heavy elements' by next to nothing, and Bi's in Bi₂Se₃ by over half."], "caution": "Some of these results are doubtful; see the notes after them.", "values": {"sites": {"Pd1": {"Vzz_1e21_V_per_m2": null}, "Pd2": {"Vzz_1e21_V_per_m2": null}, "Pd3": {"Vzz_1e21_V_per_m2": null}, "Bi1": {"Vzz_1e21_V_per_m2": -18.2, "asymmetry": 0.69, "Vzz_axis": "along a", "isotope": "209Bi", "quadrupole_coupling_size_MHz": 186, "highest_NQR_line_MHz": 29.7}, "Bi2": {"Vzz_1e21_V_per_m2": 11.4, "asymmetry": 0.51, "Vzz_axis": "towards a neighbouring Pd", "isotope": "209Bi", "quadrupole_coupling_size_MHz": 117, "highest_NQR_line_MHz": 19.0}}}, "structure": {"cell": {"a": 4.829, "b": 6.934, "c": 15.026}, "sites": [["Pd", "2a", 0, 0, 0], ["Pd", "4i", 0, 0, 0.3155], ["Pd", "4j", 0.5, 0, 0.1704], ["Bi", "4h", 0, 0.2561, 0.5], ["Bi", "8l", 0, 0.2518, 0.1637]], "relaxed_in": "r²SCAN", "starting_structure": "a calculated one from the Alexandria database"}, "ground_state": {"method": "r²SCAN", "program": "dft", "energy_above_hull_meV_per_atom": 114, "magnetic_order": "none"}, "notes_on_the_results": {"notes": ["In 10²¹ V/m², Vzz comes out as +1.05 (asymmetry 0.97) at Pd1, +0.78 (asymmetry 0.27) at Pd2 and +0.82 (asymmetry 0.98) at Pd3. That isn't given as a value, since it changes much with the k-points.", "At Bi1, a coarser mesh of k-points changes the gradient by 9%.", "At Bi2, a coarser mesh of k-points changes the gradient by 10%.", "By Löwdin's projections, Bi1's p orbital along the axis of Vzz holds 1.06 electrons, and the two across it 1.02 each on average; Bi2's p orbital along the axis of Vzz holds 1.00 electrons, and the two across it 1.04 each on average. These counts move charge from anions to cations, so they compare only between sites with like neighbours, and to about 0.03 electron. In our tests an imbalance of under 0.2 electron followed the gradient poorly.", "Where the asymmetry is near 1, Vzz's sign and axis say little."]}, "run_times": {"this_property": ["r²SCAN single point with electric field gradients (11 atoms, 960 k-points, 800 eV cutoff): 1.9 min on 16 vCPUs (Intel Xeon).", "r²SCAN single point with electric field gradients (11 atoms, 360 k-points, 800 eV cutoff): 44 s on 4 vCPUs (AMD EPYC).", "r²SCAN single point (11 atoms, 360 k-points): 24 s on 4 vCPUs (AMD EPYC).", "Together these used 35 vCPU-minutes."]}}